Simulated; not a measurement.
{"formula": "AgAlSe2", "space_group": "I-42d", "property": "relaxed structure and ground state", "method": {"name": "optB86b-vdW", "program": "VASP 6.6.1", "in_general": "The crystal is relaxed with density functional theory in VASP, a plane-wave PAW code, using optB86b-vdW, a nonlocal van der Waals functional, with spin. DFT starts from a learned potential's guess (PET-MAD or PET-OMat) where that lies near the starting structure, and from the starting structure too where the guess goes far. A few collinear magnetic orders are tried wherever a moment survives, and the relaxation keeps the starting symmetry unless such an order lowers it. All this is at 0 K, for perfectly ordered crystals, without zero-point energy, spin–orbit coupling or a Hubbard U. VASP gives the energies, forces and stresses, and our own optimiser moves the atoms and the cell, with the stress corrected for the finite cutoff."}, "structure": {"cell": {"a": 5.995, "c": 10.987}, "sites": [["Ag", "4a", 0, 0, 0], ["Al", "4b", 0, 0, 0.5], ["Se", "8d", 0.2837, 0.25, 0.125]], "relaxed_in": "optB86b-vdW", "starting_structure": "a measured one from the Crystallography Open Database", "before_relaxation": {"space_group": "I-42d", "cell": {"a": 5.956, "c": 10.75}, "sites": [["Ag", "4a", 0, 0, 0], ["Al", "4b", 0, 0, 0.5], ["Se", "8d", 0.27, 0.25, 0.125]]}}, "values": {"volume_Å3_per_atom": 24.68, "density_g_per_cm3": 4.92, "formation_energy_eV_per_atom": -0.589, "band_gap_eV": 1.11, "least_direct_gap_eV": 1.11, "magnetic_order": "none"}, "measured": ["Measured at an unlisted temperature: a = 5.956 Å and c = 10.750 Å (Hahn et al., Zeitschrift für anorganische und allgemeine Chemie, 1953; COD 1509160). The relaxed volume is 3.5% larger. In the measured cell, the relaxed fractional coordinates put every atom within 0.09 Å of its measured place."], "notes_on_the_results": {"notes": ["Relaxed AgAlSe₂: space group I-42d, 8 atoms in the primitive cell, 24.68 Å³ per atom, 4.92 g/cm³", "Neighbours: Ag has 4 Se at 2.65 Å [AgSe₄ tetrahedron, angles 106 to 118°]. Al has 4 Se at 2.41 Å [AlSe₄ tetrahedron]. Se has 2 Al at 2.41 Å and 2 Ag at 2.65 Å.", "Formation energy: −0.589 eV per atom, from fcc Ag (space group Fm-3m), fcc Al (space group Fm-3m) and trigonal Se (space group P3_121).", "Magnetism: no moments survive from a start with parallel spins.", "Band gap (optB86b-vdW): 1.11 eV, direct, at Γ."]}, "run_times": {"this_calculation": ["VASP, optB86b-vdW single point, 2 runs (8 atoms): 35 s (3×3×3 k-mesh, spin-polarised, light settings) and 49 s (5×5×5 k-mesh) on 16 vCPUs (AMD EPYC).", "The learned potential PET-OMat, finite-difference Hessian to precondition DFT's relaxation (8 atoms): 16 s on 4 vCPUs (Intel Xeon).", "VASP, optB86b-vdW relaxation (8 atoms, 3×3×3 k-mesh, 3 steps): 68 s on 16 vCPUs (AMD EPYC).", "VASP, optB86b-vdW single point with band energies (8 atoms, 75 k-points, bands at 52 k-points): 66 s on 16 vCPUs (AMD EPYC).", "Together these used 59 vCPU-minutes."]}}